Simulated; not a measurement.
{"material": "amorphous SiO₂/largely crystalline HfO₂ with an oxide layer of 75% V and 25% La", "family": "dipole layers between amorphous silica and largely crystalline hafnia", "design": {"dopant": "La", "codopant": "V", "share": 75}, "added_cations_1e14_per_cm2": {"La": 1.81, "V": 5.44}, "method": "Learned potentials made this structure. NEP89 quenched the two films, and PET-MAD relaxed them, and then, with every mass set to 25 u, melted the middle of the stack at 5000 K, held it at 3200 K for 4.5 ps, cooled it to 1400 K in 9 ps and then to 100 K, and relaxed it. r²SCAN at 500 eV (PAW, Γ point, dipole correction) then relaxed it for up to 12 steps, towards 0.12 eV/Å. Atoms tagged 0 stayed where the potentials put them, and those tagged 2 moved as one body. The undoped stacks' and crystalline oxides' values were calculated beforehand in the DFT code, with the same PAW files. A threshold shift is the vacuum step of a blank, which is the same stack with a layer of HfO₂, less this stack's.", "check_against_measurements": "This method missed its check: for six elements, differences between mean shifts were 0.32 V off, where 0.25 was allowed and predicting no change gives 0.44. That supports a large change's direction, and not its size. The other quantities are unchecked. No measured shift was compared for V.", "limits": "There is no silicon channel, gate metal or fixed charge, and the layer was put at the interface by hand. The potentials have no explicit long-range electrostatics. PET-MAD's energies favour large dipoles more than r²SCAN's do, so it probably exaggerates differences between layers. The slab's free faces can set its gap. The melt's height is fixed by an assumed volume for each oxide, which the added thickness mostly repeats.", "note": "This is one small glass. Its step scatters from glass to glass by 0.6 to 1.2 V, depending on the layer, so only the mean of many is a prediction. A state's shares are as the DFT code divides it among the atoms, and another division would give other shares.", "zero_of_the_shifts": "The blank only adds HfO₂ to HfO₂, which should shift nothing, yet its vacuum step lies 0.26 ± 0.05 V from that of the stack with no layer, for an unknown cause. So the zero of these shifts is unsure by about that much, and those from the blank were mostly more negative than the measured ones.", "threshold_shift_of_all_cells_V": {"mean": -0.343, "standard_error": 0.073, "cells": 127, "mean_from_the_stack_with_no_layer": -0.077}, "r2SCAN": {"vacuum_step_hafnia_less_silica_eV": -0.082, "slab_gap_eV": 1.218, "highest_filled_state_shares": {"O": 0.96, "Si": 0.0, "Hf": 0.04, "V": 0.0, "La": 0.0}, "lowest_empty_state_shares": {"O": 0.24, "Si": 0.0, "Hf": 0.02, "V": 0.73, "La": 0.01}, "threshold_shift_V": -0.924, "largest_force_left_eV_per_angstrom": 0.101, "dopants": {"La": {"effective_coordination_number": 6.29, "oxygen_bond_angstrom": 2.456, "share_of_its_oxygens_on_Si": 0.23, "share_of_its_oxygens_on_Hf": 0.31}, "V": {"effective_coordination_number": 3.96, "oxygen_bond_angstrom": 1.723, "share_of_its_oxygens_on_Si": 0.13, "share_of_its_oxygens_on_Hf": 0.61}}, "Si_O_Si_bridges": 45, "oxygens_on_one_Si": 6, "O_O_bonds": 0}, "structure_from_the_learned_potentials": {"cell_angstrom": [10.5, 10.5, 30.0], "elements": "O Si O Si O O O O O O Si O Si O O O O Si O Si O O O Si O O Si O O O O Si Si Si O O Si O Si O O O O O O O Si Si Si O Si O Si Si O Si O O O O Si O Si Si O O O O O O Si O O Hf O O Hf Hf Hf Hf O Hf O O Hf O Hf Hf Hf Hf O Hf O O O Hf O O Hf Hf O O O O O O O O O O O Hf Hf O O O O O Hf O Hf Hf O Hf Hf O O O Hf O O O O O O O Hf O O O O O O O O O O O O O O O V O O La V V O O O O V O O O V V La O", "tags": "01110011101001001010010001100110000011100011000111010000011110111111101121121222211212222111122112211222212212121121222121121112222112111112121111111111111111111111111111", "positions_angstrom": [[3.092, 1.121, 7.609], [10.372, 8.824, 10.941], [5.365, 5.923, 9.795], [5.792, 9.389, 10.858], [2.183, 6.984, 5.817], [3.866, 6.94, 7.858], [1.555, 2.081, 9.704], [9.828, 8.265, 9.547], [2.444, 0.109, 11.917], [9.058, 6.115, 8.527], [2.644, 9.524, 10.757], [5.565, 9.463, 7.45], [1.804, 0.98, 8.574], [0.281, 6.039, 10.554], [3.583, 2.873, 5.794], [0.832, 9.074, 6.456], [9.893, 3.542, 9.981], [8.568, 6.41, 7.016], [2.184, 10.086, 9.326], [7.041, 9.083, 8.012], [3.903, 4.361, 8.092], [9.39, 8.234, 12.128], [1.005, 6.893, 8.129], [4.42, 4.039, 6.577], [9.868, 6.897, 6.127], [6.484, 8.622, 12.144], [7.185, 1.368, 11.756], [9.535, 0.22, 5.448], [8.294, 2.97, 8.077], [10.481, 2.124, 12.038], [4.21, 9.007, 10.715], [8.001, 0.454, 5.98], [0.483, 0.132, 6.182], [3.167, 1.306, 6.003], [6.786, 10.088, 5.243], [8.024, 4.979, 6.394], [1.691, 5.537, 11.167], [7.597, 6.488, 11.367], [5.806, 3.744, 13.341], [7.524, 7.674, 7.258], [7.779, 2.079, 5.802], [0.487, 0.898, 7.629], [6.777, 9.002, 9.616], [6.497, 4.147, 14.772], [7.997, 10.326, 7.51], [5.934, 3.531, 6.784], [3.774, 6.914, 6.214], [8.359, 3.177, 9.657], [0.633, 2.872, 10.763], [1.458, 8.424, 11.134], [7.532, 3.424, 6.726], [1.854, 6.129, 12.647], [3.947, 5.738, 8.965], [5.308, 9.598, 5.853], [4.627, 8.132, 5.502], [0.841, 7.464, 6.605], [4.285, 0.281, 5.436], [8.327, 0.572, 12.616], [5.935, 0.443, 11.296], [10.153, 10.407, 10.834], [9.915, 0.646, 12.261], [4.343, 5.45, 5.749], [10.328, 6.77, 9.208], [6.465, 5.42, 10.878], [7.294, 4.263, 10.15], [1.459, 7.349, 15.067], [1.619, 3.958, 11.399], [2.84, 5.872, 10.108], [8.75, 2.195, 15.839], [1.712, 0.873, 5.371], [7.848, 7.693, 12.41], [6.706, 2.604, 12.636], [3.758, 3.188, 22.751], [2.544, 4.702, 17.454], [0.294, 10.332, 20.324], [8.958, 8.435, 24.705], [4.694, 2.175, 17.85], [10.255, 3.184, 24.333], [2.344, 8.436, 23.232], [5.007, 3.184, 24.335], [6.478, 10.184, 22.943], [2.95, 10.033, 16.866], [4.195, 3.758, 16.649], [9.007, 6.683, 22.748], [2.291, 10.105, 19.929], [8.958, 1.437, 24.705], [10.255, 6.683, 24.333], [10.256, 10.183, 24.334], [7.592, 1.434, 23.23], [3.067, 2.922, 15.103], [6.596, 0.645, 14.914], [5.092, 7.554, 18.04], [0.215, 10.294, 13.362], [9.007, 10.183, 22.748], [3.709, 8.437, 24.709], [7.45, 3.111, 19.757], [3.828, 10.162, 14.025], [3.708, 4.941, 24.709], [2.342, 4.937, 23.234], [3.331, 6.878, 20.434], [9.116, 3.076, 18.644], [0.899, 4.934, 24.756], [3.708, 1.437, 24.708], [8.958, 4.936, 24.706], [1.23, 6.686, 22.944], [8.598, 5.055, 16.278], [9.009, 3.184, 22.747], [6.152, 8.433, 24.753], [5.374, 6.699, 20.169], [6.48, 3.184, 22.944], [6.639, 4.09, 17.821], [5.006, 10.183, 24.334], [3.549, 3.105, 20.665], [7.86, 8.526, 21.11], [6.151, 1.434, 24.756], [8.162, 9.967, 18.838], [1.229, 3.184, 22.946], [1.23, 10.186, 22.945], [7.593, 4.934, 23.23], [7.886, 1.488, 20.893], [2.342, 1.436, 23.234], [7.357, 6.704, 20.479], [2.384, 8.476, 21.172], [7.592, 8.435, 23.23], [8.956, 10.273, 20.71], [3.625, 6.107, 18.328], [3.877, 8.592, 19.206], [3.758, 10.186, 22.75], [5.006, 6.684, 24.334], [6.479, 6.684, 22.943], [3.758, 6.687, 22.749], [7.461, 4.719, 20.93], [1.62, 9.967, 15.312], [0.9, 8.435, 24.757], [1.313, 7.08, 19.302], [2.56, 1.439, 21.015], [9.855, 3.542, 16.912], [1.295, 3.152, 16.419], [3.756, 1.33, 16.161], [0.9, 1.434, 24.757], [2.609, 5.012, 15.256], [6.151, 4.933, 24.755], [2.917, 3.265, 18.764], [9.59, 7.861, 17.382], [7.209, 7.429, 18.577], [3.712, 0.606, 18.586], [1.981, 1.767, 13.905], [4.326, 3.247, 13.637], [5.743, 4.955, 12.254], [4.057, 8.43, 16.487], [8.634, 9.963, 16.258], [0.493, 5.261, 17.625], [10.429, 6.691, 18.518], [9.275, 6.279, 19.632], [6.057, 6.384, 16.379], [10.072, 8.652, 14.904], [7.598, 0.948, 16.159], [7.992, 8.816, 17.686], [2.764, 4.952, 21.004], [7.846, 7.623, 14.016], [1.539, 9.731, 18.123], [7.939, 1.808, 10.398], [2.543, 6.414, 14.225], [6.432, 9.057, 16.982], [4.026, 7.111, 13.969], [6.608, 1.454, 17.508], [2.246, 0.128, 13.722], [6.878, 4.904, 16.335], [5.628, 8.68, 14.667], [5.368, 2.752, 19.811]]}, "structure_after_r2SCAN": {"cell_angstrom": [10.5, 10.5, 30.0], "elements": "O Si O Si O O O O O O Si O Si O O O O Si O Si O O O Si O O Si O O O O Si Si Si O O Si O Si O O O O O O O Si Si Si O Si O Si Si O Si O O O O Si O Si Si O O O O O O Si O O Hf O O Hf Hf Hf Hf O Hf O O Hf O Hf Hf Hf Hf O Hf O O O Hf O O Hf Hf O O O O O O O O O O O Hf Hf O O O O O Hf O Hf Hf O Hf Hf O O O Hf O O O O O O O Hf O O O O O O O O O O O O O O O V O O La V V O O O O V O O O V V La O", "tags": "01110011101001001010010001100110000011100011000111010000011110111111101121121222211212222111122112211222212212121121222121121112222112111112121111111111111111111111111111", "positions_angstrom": [[3.092, 1.121, 7.609], [10.366, 8.863, 10.966], [5.354, 5.963, 9.793], [5.788, 9.455, 10.872], [2.183, 6.984, 5.817], [3.866, 6.94, 7.858], [1.544, 2.124, 9.664], [9.847, 8.286, 9.561], [2.478, 0.132, 12.066], [9.058, 6.115, 8.527], [2.639, 9.594, 10.859], [5.565, 9.463, 7.45], [1.804, 0.98, 8.574], [0.297, 6.088, 10.591], [3.583, 2.873, 5.794], [0.832, 9.074, 6.456], [9.898, 3.594, 9.949], [8.568, 6.41, 7.016], [2.189, 10.144, 9.41], [7.041, 9.083, 8.012], [3.903, 4.361, 8.092], [9.374, 8.309, 12.153], [1.005, 6.893, 8.129], [4.42, 4.039, 6.577], [9.868, 6.897, 6.127], [6.486, 8.731, 12.173], [7.12, 1.476, 11.806], [9.535, 0.22, 5.448], [8.294, 2.97, 8.077], [10.474, 2.18, 12.014], [4.205, 9.069, 10.759], [8.001, 0.454, 5.98], [0.483, 0.132, 6.182], [3.167, 1.306, 6.003], [6.786, 10.088, 5.243], [8.024, 4.979, 6.394], [1.716, 5.555, 11.171], [7.578, 6.59, 11.407], [5.75, 3.893, 13.406], [7.524, 7.674, 7.258], [7.779, 2.079, 5.802], [0.487, 0.898, 7.629], [6.76, 9.037, 9.618], [6.513, 4.341, 14.793], [7.997, 10.326, 7.51], [5.934, 3.531, 6.784], [3.774, 6.914, 6.214], [8.354, 3.259, 9.655], [0.63, 2.908, 10.732], [1.449, 8.484, 11.19], [7.532, 3.424, 6.726], [2.06, 6.118, 12.625], [3.947, 5.738, 8.965], [5.308, 9.598, 5.853], [4.627, 8.132, 5.502], [0.841, 7.464, 6.605], [4.285, 0.281, 5.436], [8.295, 0.696, 12.637], [5.921, 0.517, 11.272], [10.125, 10.445, 10.871], [9.883, 0.72, 12.279], [4.343, 5.45, 5.749], [10.328, 6.782, 9.223], [6.474, 5.508, 10.881], [7.334, 4.403, 10.106], [1.546, 7.769, 14.705], [1.62, 3.979, 11.382], [2.815, 5.877, 10.063], [8.75, 2.451, 15.952], [1.712, 0.873, 5.371], [7.832, 7.795, 12.458], [6.53, 2.642, 12.722], [3.953, 3.518, 22.918], [2.607, 5.03, 17.64], [0.448, 10.664, 20.462], [9.153, 8.764, 24.872], [4.766, 2.522, 17.928], [10.45, 3.513, 24.5], [2.539, 8.765, 23.4], [5.202, 3.513, 24.502], [6.674, 10.513, 23.11], [3.006, 10.352, 16.948], [4.156, 4.093, 16.72], [9.202, 7.012, 22.915], [2.464, 10.41, 20.072], [9.153, 1.766, 24.872], [10.45, 7.012, 24.5], [10.451, 10.512, 24.501], [7.787, 1.763, 23.397], [2.964, 3.212, 15.241], [6.711, 0.734, 14.947], [5.208, 7.842, 18.197], [0.179, 10.435, 13.434], [9.202, 10.512, 22.915], [3.904, 8.766, 24.876], [7.537, 3.39, 20.002], [3.753, 10.313, 14.302], [3.904, 5.27, 24.876], [2.538, 5.266, 23.401], [3.486, 7.179, 20.624], [9.107, 3.362, 18.772], [1.094, 5.263, 24.923], [3.904, 1.766, 24.875], [9.153, 5.265, 24.873], [1.425, 7.015, 23.112], [8.584, 5.277, 16.393], [9.204, 3.514, 22.914], [6.347, 8.762, 24.92], [5.508, 6.943, 20.342], [6.675, 3.513, 23.112], [6.578, 4.211, 17.821], [5.201, 10.512, 24.502], [3.698, 3.414, 20.828], [8.026, 8.846, 21.273], [6.346, 1.763, 24.923], [8.284, 10.234, 19.006], [1.424, 3.514, 23.113], [1.425, 10.515, 23.112], [7.788, 5.263, 23.397], [8.037, 1.799, 21.089], [2.537, 1.765, 23.401], [7.469, 7.024, 20.693], [2.526, 8.784, 21.324], [7.787, 8.764, 23.397], [9.118, 10.584, 20.876], [3.748, 6.41, 18.467], [4.09, 8.893, 19.414], [3.953, 10.514, 22.917], [5.201, 7.012, 24.501], [6.674, 7.013, 23.11], [3.953, 7.016, 22.916], [7.599, 5.032, 21.099], [1.514, 10.286, 15.506], [1.095, 8.764, 24.924], [1.457, 7.294, 19.459], [2.734, 1.752, 21.175], [9.85, 3.789, 17.04], [1.288, 3.401, 16.556], [3.774, 1.682, 16.263], [1.095, 1.763, 24.924], [2.486, 5.367, 15.417], [6.346, 5.262, 24.922], [3.052, 3.598, 18.922], [9.687, 8.104, 17.546], [7.32, 7.714, 18.771], [3.799, 0.922, 18.668], [2.024, 1.946, 13.976], [4.233, 3.591, 13.773], [5.76, 5.028, 12.243], [4.155, 8.753, 16.662], [8.76, 10.233, 16.424], [0.516, 5.506, 17.794], [10.54, 6.953, 18.703], [9.4, 6.583, 19.834], [6.091, 6.586, 16.508], [10.029, 8.837, 15.003], [7.645, 1.144, 16.228], [8.115, 9.066, 17.859], [2.925, 5.262, 21.187], [7.845, 7.77, 14.067], [1.712, 9.934, 18.292], [7.885, 1.954, 10.466], [2.621, 6.608, 14.202], [6.59, 9.244, 17.059], [4.154, 7.214, 14.058], [6.587, 1.602, 17.509], [2.196, 0.29, 13.882], [6.862, 5.087, 16.383], [5.669, 8.872, 14.791], [5.494, 3.022, 19.942]]}, "run_times": ["melt and quench of 2 cells with the learned potential PET-MAD, 64 runs (170 atoms): 3,049 to 9,246 s each on 4 vCPUs (AMD EPYC).", "r²SCAN relaxation, 128 runs (170 atoms): 120 to 1,245 s each on 16 vCPUs (AMD EPYC, Intel Xeon).", "HSE06 single point, 4 runs (170 atoms): 857 to 1,393 s each on 16 vCPUs (AMD EPYC, Intel Xeon)."]}